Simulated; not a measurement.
{"formula": "Ni6Al3Si", "space_group": "P2_1/m", "property": "relaxed structure and formation energy", "method": {"name": "r²SCAN", "program": "dft", "known_error": "On alloys and other crystals with few anions or none in our tests, it missed measured formation enthalpies by 0.05 eV per atom and volumes by 1.5% on average. Its competing phases and elements may have used any of our builds. Put on one zero, their energies agreed within 0.13 meV per atom in nine of ten, but about one magnetic run in fifty ended in another state."}, "notes": ["A learned potential took the relaxation's first steps, and DFT finished it. No distortion of lower symmetry was looked for, except any that an order of spins or orbitals brings, so the crystal may be unstable against one.", "The hull is built from a list of measured and predicted phases of these elements, in the same method. Most of those were relaxed by a learned potential and then loosely by DFT, which in a few left the potential's cell as it was.", "In our tests the cohesive energies of 22 transition metals missed by 0.4 eV per atom on average, and a compound carries its elements' errors in proportion.", "The states at the Fermi level are averaged over about 0.1 eV.", "A label such as Ni1 counts that element's sites, in the structure's order.", "The formation energy is relative to ferromagnetic fcc Ni, fcc Al and diamond Si.", "Our list of phases has no other structure of this formula, so none was compared."], "structure": {"cell": {"a": 6.881, "b": 4.014, "c": 8.527, "beta": 107.15}, "sites": [["Ni", "2e", 0.0483, 0.25, 0.4076], ["Ni", "2e", 0.2687, 0.25, 0.0015], ["Ni", "2e", 0.3527, 0.25, 0.3104], ["Ni", "2e", 0.4427, 0.25, 0.6159], ["Ni", "2e", 0.6421, 0.25, 0.1834], ["Ni", "2e", 0.8428, 0.25, 0.804], ["Al", "2e", 0.1441, 0.25, 0.7035], ["Al", "2e", 0.7324, 0.25, 0.5016], ["Al", "2e", 0.9634, 0.25, 0.1061], ["Si", "2e", 0.5566, 0.25, 0.8919]], "relaxed_in": "r²SCAN", "before_relaxation": {"source": "a calculated one from the Alexandria database", "space_group": "P2_1/m", "cell": {"a": 6.938, "b": 4.065, "c": 8.646, "beta": 107.6}, "sites": [["Ni", "2e", 0.0467, 0.25, 0.4106], ["Ni", "2e", 0.2673, 0.25, 0.002], ["Ni", "2e", 0.3526, 0.25, 0.3137], ["Ni", "2e", 0.4386, 0.25, 0.6203], ["Ni", "2e", 0.6443, 0.25, 0.185], ["Ni", "2e", 0.8395, 0.25, 0.808], ["Al", "2e", 0.1396, 0.25, 0.7049], ["Al", "2e", 0.7282, 0.25, 0.5044], ["Al", "2e", 0.9665, 0.25, 0.109], ["Si", "2e", 0.5546, 0.25, 0.8949]]}}, "values": {"formation_energy_eV_per_atom": -0.535, "energy_above_hull_meV_per_atom": 52, "cohesive_energy_eV_per_atom": 4.87, "band_gap_eV": 0.0, "states_at_fermi_level_per_eV_per_atom": 0.51, "unenhanced_sommerfeld_coefficient_mJ_per_K2_per_mol_of_atoms": 1.2, "density_g_per_cm3": 6.81, "volume_Å3_per_atom": 11.25, "magnetic_order": "none", "dimensions_of_bonding": 3, "is_polar": false, "nearest_neighbours_Å": {"Ni–Si": 2.25, "Ni–Al": 2.38, "Ni–Ni": 2.43}, "neighbours": {"Ni1": "7 Al at 2.41 to 2.53 Å and 7 Ni at 2.47 to 2.94 Å", "Ni2 and Ni5": "3 Si at 2.38 to 2.43 Å, 4 Al at 2.43 to 2.60 Å and 7 Ni at 2.53 to 2.92 Å", "Ni3": "8 Ni at 2.43 to 2.53 Å, 4 Al (1 at 2.64, 1 at 2.73 and 2 at 2.74 Å) and 2 Si at 2.83 Å", "Ni4": "1 Si at 2.25 Å, 4 Al (1 at 2.38, 2 at 2.40 and 1 at 2.46 Å) and 7 Ni at 2.43 to 2.81 Å", "Ni6": "1 Si at 2.30 Å, 5 Al (2 at 2.41, 2 at 2.46 and 1 at 2.47 Å) and 8 Ni (2 at 2.45 and 6 at 2.75 to 2.94 Å)", "Al1": "8 Ni at 2.38 to 2.51 Å, 3 Al (2 at 2.81 and 1 at 2.85 Å) and 1 Si at 2.82 Å", "Al2": "11 Ni at 2.40 to 2.74 Å and 1 Al at 2.85 Å", "Al3": "9 Ni at 2.41 to 2.73 Å, 4 Al (2 at 2.81 and 2 at 2.85 Å) and 1 Si at 2.86 Å", "Si": "10 Ni (8 at 2.25 to 2.43 and 2 at 2.83 Å) and 2 Al at 2.82 and 2.86 Å"}, "shortest_distances_of_other_pairs_Å": {"Si–Si": 2.98}, "lowest_mixture_of_other_formulas": [{"formula": "Ni5Al2Si", "space_group": "Pbam", "share_of_atoms": 0.8, "formation_energy_eV_per_atom": -0.564, "structure_is_from": "Alexandria"}, {"formula": "NiAl", "space_group": "Pm-3m", "share_of_atoms": 0.2, "formation_energy_eV_per_atom": -0.676, "structure_is_from": "the Materials Project"}], "energy_above_that_mixture_meV_per_atom": 52}, "notes_on_the_results": {"notes": ["The relaxed crystal is itself among the listed phases, one from Alexandria.", "No lower state came from starting with parallel or opposed spins."]}, "run_times": {"relaxation_and_ground_state": ["The learned potential PET-OMat, first guess at the structure, which DFT may not use (20 atoms): 9 s on 4 vCPUs (AMD EPYC).", "r²SCAN single point (20 atoms, 48 k-points, spin-polarised): 35 s on 4 vCPUs (Intel Xeon).", "r²SCAN single point, 12 runs: from 6 s (20 atoms, 150 k-points, light settings) to 33 s (40 atoms, 80 k-points, spin-polarised, light settings) on 16 vCPUs (AMD EPYC), summing to 3.3 min.", "r²SCAN relaxation, 2 runs (20 atoms): 13 s (168 k-points, 6 steps) and 28 s (384 k-points, 5 steps) on 16 vCPUs (AMD EPYC).", "r²SCAN single point with band energies (20 atoms, 200 k-points, bands at 294 k-points): 21 s on 16 vCPUs (AMD EPYC).", "Together these used 72 vCPU-minutes."]}}